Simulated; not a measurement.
{"formula": "Rb2Ag2HgCl6", "space_group": "R-3m", "property": "relaxed structure and formation energy", "method": {"name": "r²SCAN+rVV10", "program": "dft"}, "notes": ["A learned potential took the relaxation's first steps, and DFT finished it. No distortion of lower symmetry was looked for, except any that an order of spins or orbitals brings, so the crystal may be unstable against one.", "The values with spin–orbit coupling rest on a further run, with no atom moved. All the others leave it out.", "The hull is built from a list of measured and predicted phases of these elements, in the same method. Most of those were relaxed by a learned potential and then loosely by DFT, which in a few left the potential's cell as it was.", "In our tests the cohesive energies of 22 transition metals missed by 0.4 eV per atom on average, and a compound carries its elements' errors in proportion.", "The formation energy is relative to bcc Rb, fcc Ag, solid Hg and Cl₂ molecules.", "Our list of phases has no other structure of this formula, so none was compared.", "r²SCAN+rVV10 puts Cu's and Ag's filled d levels too high, so such a compound's gap is typically 1 to 2 eV too narrow, and can close."], "structure": {"cell": {"a": 7.779, "c": 18.977}, "sites": [["Rb", "6c", 0, 0, 0.2284], ["Ag", "6c", 0, 0, 0.4252], ["Hg", "3a", 0, 0, 0], ["Cl", "18h", 0.1518, 0.8482, 0.0889]], "relaxed_in": "r²SCAN+rVV10", "before_relaxation": {"source": "a calculated one from the Alexandria database", "space_group": "R-3m", "cell": {"a": 7.894, "c": 20.022}, "sites": [["Rb", "6c", 0, 0, 0.221], ["Ag", "6c", 0, 0, 0.4252], ["Hg", "3a", 0, 0, 0], ["Cl", "18h", 0.1519, 0.8481, 0.087]]}}, "values": {"formation_energy_eV_per_atom": -1.229, "energy_above_hull_meV_per_atom": 105, "cohesive_energy_eV_per_atom": 2.74, "band_gap_eV": 1.4, "gap_is_direct": true, "least_direct_gap_eV": 1.4, "density_g_per_cm3": 4.01, "volume_Å3_per_atom": 30.13, "magnetic_order": "none", "formation_energy_with_spin_orbit_eV_per_atom": -1.225, "band_gap_with_spin_orbit_eV": 1.33, "least_direct_gap_with_spin_orbit_eV": 1.33, "dimensions_of_bonding": 3, "is_polar": false, "nearest_neighbours_Å": {"Ag–Cl": 2.45, "Hg–Cl": 2.65, "Rb–Cl": 3.34}, "neighbours": {"Rb": "9 Cl (3 at 3.34 and 6 at 3.91 Å) and 1 Ag at 3.74 Å [3 more Cl at 4.42 Å]", "Ag": "3 Cl at 2.45 Å and 1 Ag at 2.84 Å [AgCl₃ trigonal plane]", "Hg": "6 Cl at 2.65 Å [HgCl₆ octahedron, angles 84 to 96°]", "Cl": "1 Ag at 2.45 Å, 1 Hg at 2.65 Å (Ag–Cl–Hg 142°) and 3 Rb (1 at 3.34 and 2 at 3.91 Å)"}, "lowest_mixture_of_other_formulas": [{"formula": "AgCl", "space_group": "Fm-3m", "share_of_atoms": 0.364, "formation_energy_eV_per_atom": -0.673, "structure_is_from": "the Materials Project"}, {"formula": "Rb4HgCl6", "space_group": "R-3c", "share_of_atoms": 0.333, "formation_energy_eV_per_atom": -1.927, "structure_is_by_analogy": true}, {"formula": "RbHgCl3", "space_group": "Pnma", "share_of_atoms": 0.303, "formation_energy_eV_per_atom": -1.474, "structure_is_by_analogy": true}], "energy_above_that_mixture_meV_per_atom": 105}, "notes_on_the_results": {"notes": ["Through its 3 Cl, Ag shares corners with 3 Hg. Through its 6 Cl, Hg shares corners with 6 Ag. That count leaves out Rb.", "No moments survive from a start with parallel spins.", "The band gap is direct, at Γ."], "on_the_method": {"known_error": "On compounds with a large volume per atom in our tests, it missed measured formation enthalpies by 0.06 eV per atom and volumes by 1.7% on average. Its competing phases and elements may have used any of our builds. Put on one zero, their energies agreed within 0.13 meV per atom in nine of ten, but about one magnetic run in fifty ended in another state."}}, "run_times": {"relaxation_and_ground_state": ["The learned potential PET-MAD, first guess at the structure, which DFT may not use (11 atoms): 12 s on 4 vCPUs (Intel Xeon).", "r²SCAN+rVV10 single point, 3 runs (11 atoms): from 10 s (3×3×3 k-mesh) to 16 s (5×5×5 k-mesh) on 4 vCPUs (Intel Xeon), summing to 38 s.", "r²SCAN+rVV10 relaxation (11 atoms, 3×3×3 k-mesh, 5 steps): 16 s on 4 vCPUs (Intel Xeon).", "r²SCAN+rVV10 single point with band energies, 2 runs (11 atoms, 3×3×3 k-mesh): 9 s (bands at 3 k-points) and 21 s (bands at 39 k-points) on 4 vCPUs (Intel Xeon).", "r²SCAN+rVV10+SOC single point with band energies (11 atoms, 3×3×3 k-mesh, bands at 8 k-points): 9 s on 16 vCPUs (Intel Xeon).", "Together these used 8.8 vCPU-minutes."]}}